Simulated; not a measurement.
{"formula": "Ti6Rh5Ge", "space_group": "Immm", "property": "orbital make-up of the electronic states", "method": {"name": "r²SCAN, with Löwdin's projections of the states", "program": "our DFT code", "known_error": "In our tests on 61 crystals, our DFT code and VASP agreed within 0.05 eV on a centre and 1 point on a share nine times in ten, but another choice of orbitals often changes a share by 10 to 60% of itself, and typically moves a centre by 0.1 eV, or by 0.3 for an early metal's d and 0.7 for a metal's p."}, "notes": ["Our DFT code projects the states on free atoms' orbitals, made orthogonal by Löwdin's method, and our own script averages over energy, so counts and shares are approximate.", "A shell's centre is the mean energy of the middle 80% of its filled states, over all its element's atoms, and its marks are the means around their 10% and 90% points. Its count includes its share of the bonds, so a formally empty shell has one too.", "Energies are from the Fermi level, and states are counted down to −12 eV, or −17 for Ti 3d, Ge 4s and Ge 4p. A shell may have gaps between its marks, so its centre is a mean and needn't be a level. Weight in a distant band can pull a mark far out, and the centre too.", "Densities of states are of both spins, and are converged to about 5%, except beside narrow peaks and in dips. Those at the Fermi level are averaged over about 0.1 eV, so beside a steep edge they take in its tail.", "The rest of the states lies in shells that aren't named, such as most elements' outer s, or in no orbital, as between the atoms. Most metals' empty p shells aren't projected on, so their neighbours' counts and shares take in part of that weight."], "caution": "The crystal's structure or ground state is in some doubt; see the notes after the results.", "structure": {"cell": {"a": 4.067, "b": 7.194, "c": 12.141}, "sites": [["Ti", "4g", 0, 0.2418, 0], ["Ti", "8l", 0, 0.2559, 0.3321], ["Rh", "2b", 0, 0.5, 0.5], ["Rh", "4i", 0, 0, 0.1699], ["Rh", "4j", 0.5, 0, 0.3389], ["Ge", "2c", 0.5, 0.5, 0]], "relaxed_in": "r²SCAN", "starting_structure": "a calculated one from the Alexandria database"}, "values": {"filled_shells": {"Ti 3d": {"electrons_per_atom": 2.8, "centre_eV": -2.24, "lower_mark_eV": -4.7, "upper_mark_eV": -0.2}, "Rh 4d": {"electrons_per_atom": 8.3, "centre_eV": -3.31, "lower_mark_eV": -4.7, "upper_mark_eV": -1.7}, "Ge 4s": {"electrons_per_atom": 1.4, "centre_eV": -9.68, "lower_mark_eV": -10.3, "upper_mark_eV": -4.7}, "Ge 4p": {"electrons_per_atom": 3.2, "centre_eV": -3.79, "lower_mark_eV": -5.7, "upper_mark_eV": -1.2}}, "states_at_the_fermi_level_per_eV_per_atom": 0.74, "mean_states_per_eV_per_atom_in_ranges_from_the_fermi_level": {"−1.5 to 0 eV": 0.65, "−0.3 to 0 eV": 0.85, "0 to 0.3 eV": 1.08, "0 to 1.5 eV": 1.17}, "shares_at_the_fermi_level_percent": {"Ti 3d": 68, "Rh 4d": 21, "Ge 4p": 2, "the rest": 10}, "states_at_the_fermi_level_per_eV_per_atom_of_its_element": {"Ti 3d": 1.01, "Rh 4d": 0.37, "Ge 4s": 0.028, "Ge 4p": 0.14}}, "ground_state": {"method": "r²SCAN", "program": "our DFT code", "energy_above_hull_meV_per_atom": 90, "magnetic_order": "antiferromagnetic"}, "notes_on_the_results": {"notes": ["Within 1.5 eV of the Fermi level the density of states, per eV and atom and averaged over about 0.1 eV, is highest (1.77) at the upper end of that range. Within 1.5 eV of the Fermi level it is lowest (0.37) at −1.10 eV.", "The remaining notes are on the crystal's structure and ground state.", "DFT often gives a metal weak moments that the real one lacks, so this one's may not be real."]}, "run_times": {"this_property": ["Our DFT code, r²SCAN single point with density of states (12 atoms, 9×9×9 k-mesh, 17×17×17 k-mesh for the density of states, spin-polarised): 9.0 min on 16 vCPUs (Intel Xeon)."]}}